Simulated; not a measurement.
{"formula": "Y2BiTeO8", "space_group": "Cmmm", "property": "orbital make-up of the electronic states", "method": {"name": "r²SCAN, with Löwdin's projections of the states", "program": "our DFT code", "known_error": "In our tests on 61 crystals, our DFT code and VASP agreed within 0.05 eV on a centre and 1 point on a share nine times in ten, but another choice of orbitals often changes a share by 10 to 60% of itself, and typically moves a centre by 0.1 eV, or by 0.3 for an early metal's d and 0.7 for a metal's p."}, "notes": ["Our DFT code projects the states on free atoms' orbitals, made orthogonal by Löwdin's method, and our own script averages over energy, so counts and shares are approximate.", "A shell's centre is the mean energy of the middle 80% of its filled states, over all its element's atoms, and its marks are the means around their 10% and 90% points. Its count includes its share of the bonds, so a formally empty shell has one too.", "What a shell has below the lowest energy that is counted, as in the 2s bands of N, O and F, is left out, so its count can be short.", "Energies are from the Fermi level, and states are counted down to −12 eV, or −17 for Bi 6s and Te 5s. A shell may have gaps between its marks, so its centre is a mean and needn't be a level. Weight in a distant band can pull a mark far out, and the centre too.", "Densities of states are of both spins, and are converged to about 5%, except beside narrow peaks and in dips. Those at the Fermi level are averaged over about 0.1 eV, so beside a steep edge they take in its tail.", "The rest of the states lies in shells that aren't named, such as most elements' outer s, or in no orbital, as between the atoms. Most metals' empty p shells aren't projected on, so their neighbours' counts and shares take in part of that weight.", "The d shell of Y is wide enough to take in part of the neighbours' states, so its weight in the filled states and at the Fermi level can be too high.", "These states are calculated without spin–orbit coupling, which would split Bi 6p and Te 5p.", "The remaining notes are on the crystal's structure and ground state.", "By the formula's charges, its Bi or Te has a partly filled s shell, so in the real crystal those ions may split into two valences and open a gap. In our tests BaBiO₃, SrBiO₃ and BiO₂ were metals with one Bi site, but had gaps in lower forms with two."], "structure": {"cell": {"a": 6.91, "b": 7.159, "c": 6.846}, "sites": [["Y", "4k", 0, 0, 0.2587], ["Bi", "2b", 0.5, 0, 0], ["Te", "2c", 0.5, 0, 0.5], ["O", "4g", 0.1915, 0, 0], ["O", "4h", 0.2228, 0, 0.5], ["O", "8n", 0, 0.3183, 0.2866]], "relaxed_in": "r²SCAN", "starting_structure": "a calculated one from the Alexandria database"}, "values": {"filled_shells": {"Y 4d": {"electrons_per_atom": 1.1, "centre_eV": -3.5, "lower_mark_eV": -6.3, "upper_mark_eV": -1.9}, "Bi 6s": {"electrons_per_atom": 1.5, "centre_eV": -8.84, "lower_mark_eV": -10.7, "upper_mark_eV": -0.6}, "Bi 6p": {"electrons_per_atom": 1.2, "centre_eV": -4.57, "lower_mark_eV": -5.9, "upper_mark_eV": -3.1}, "Te 5s": {"electrons_per_atom": 0.7, "centre_eV": -10.15, "lower_mark_eV": -10.8, "upper_mark_eV": -9.1}, "Te 5p": {"electrons_per_atom": 1.2, "centre_eV": -6.12, "lower_mark_eV": -6.4, "upper_mark_eV": -5.3}, "O 2p": {"electrons_per_atom": 5.0, "centre_eV": -3.0, "lower_mark_eV": -6.0, "upper_mark_eV": -1.5}}, "states_at_the_fermi_level_per_eV_per_atom": 0.14, "mean_states_per_eV_per_atom_in_ranges_from_the_fermi_level": {"−1.5 to 0 eV": 0.24, "−0.3 to 0 eV": 0.14, "0 to 0.3 eV": 0.15, "0 to 1.5 eV": 0.056}, "shares_at_the_fermi_level_percent": {"O 2p": 65, "Bi 6s": 24, "Y 4d": 5, "Bi 6p": 1, "Te 5s": 1, "the rest": 5}, "states_at_the_fermi_level_per_eV_per_atom_of_its_element": {"Y 4d": 0.042, "Bi 6s": 0.39, "Bi 6p": 0.01, "Te 5s": 0.009, "Te 5p": 0.002, "O 2p": 0.13}}, "ground_state": {"method": "r²SCAN", "program": "our DFT code", "energy_above_hull_meV_per_atom": 114, "magnetic_order": "none"}, "notes_on_the_results": {"notes": ["Within 1.5 eV of the Fermi level the density of states, per eV and atom and averaged over about 0.1 eV, is highest (0.84) at −1.45 eV. Within 1.5 eV of the Fermi level it is lowest (0.000) at the upper end of that range.", "The remaining notes are on the crystal's structure and ground state.", "The ground state's Fermi level lies about 0.6 eV below a gap of about 2.2 eV, with 1 hole between them for every 12 atoms."]}, "run_times": {"this_property": ["Our DFT code, r²SCAN single point with density of states (12 atoms, 245 k-points, 1,690-point k-mesh for the density of states): 26 s on 16 vCPUs (Intel Xeon)."]}}